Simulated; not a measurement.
{"formula": "NaCuAsO4", "space_group": "P2_1/c", "property": "band gap and magnetic moments under pressure", "method": {"name": "r²SCAN, from cells of slightly less and more volume with the shape and atoms relaxed, at 0 K", "program": "dft", "known_error": "In our tests of r²SCAN on nine mostly stiff crystals without moments, the gap's dE/d ln V was on average 1.0 eV from the measured one and its dE/dP 7 meV per GPa, though a soft crystal's error per GPa can be many times that, and those tests say nothing of a magnet's slopes."}, "notes": ["The remaining notes are on the crystal's structure and ground state.", "r²SCAN can choose the wrong magnetic order, or give one to a crystal that really has none."], "caution": "The crystal's structure or ground state is in some doubt; see the notes after the results.", "structure": {"cell": {"a": 5.985, "b": 10.779, "c": 10.401, "beta": 91.46}, "sites": [["Na", "4e", 0.1266, 0.1508, 0.3819], ["Na", "4e", 0.3694, 0.6303, 0.1195], ["Cu", "4e", 0.1546, 0.6189, 0.5122], ["Cu", "4e", 0.3713, 0.1008, 0.7804], ["As", "4e", 0.1266, 0.6206, 0.8235], ["As", "4e", 0.3749, 0.1359, 0.0924], ["O", "4e", 0.105, 0.0303, 0.6677], ["O", "4e", 0.1184, 0.7147, 0.9543], ["O", "4e", 0.1312, 0.7024, 0.685], ["O", "4e", 0.147, 0.0425, 0.0893], ["O", "4e", 0.3459, 0.2331, 0.2161], ["O", "4e", 0.3613, 0.5333, 0.8418], ["O", "4e", 0.3814, 0.5545, 0.3768], ["O", "4e", 0.4015, 0.2047, 0.9487]], "relaxed_in": "r²SCAN", "starting_structure": "a measured one from the Crystallography Open Database"}, "values": {"gap_slope_with_pressure_meV_per_GPa": 14.0, "gap_slope_with_log_volume_eV": -1.17, "least_direct_gap_slope_with_log_volume_eV": -1.1, "log_moment_slope_with_log_volume": -0.08, "hydrostatic_bulk_modulus_GPa": 83.4}, "ground_state": {"method": "r²SCAN", "program": "dft", "energy_above_hull_meV_per_atom": 0, "band_gap_eV": 1.31, "magnetic_order": "antiferromagnetic"}, "notes_on_the_results": {"notes": ["With 2% less and more volume (steps of 0.02 in ln V), and the shape and atoms relaxed, in the same magnetic order, the pressure changes by +1.75 and −1.59 GPa, which is a bulk modulus of 83.4 GPa. Each 1% of volume changes a by 0.59%, b by 0.17% and c by 0.24%, and the angles too.", "The r²SCAN gap changes by +25 meV when squeezed and by −22 meV when stretched, so dE/d ln V is −1.17 eV and dE/dP is 14.0 meV per GPa.", "The least direct gap changes by +23 meV when squeezed and by −21 meV when stretched, so its dE/d ln V is −1.10 eV and its dE/dP is 13.2 meV per GPa.", "The integral of the spin density's size, which is 0.14 μB per atom, changes by +0.16% when squeezed and by −0.17% when stretched, so d ln m/d ln V is −0.08.", "The remaining notes are on the crystal's structure and ground state.", "Without a U, the gap in r²SCAN of a compound with moments on an open d shell can be several times too narrow."]}, "run_times": {"this_property": ["r²SCAN relaxation in a fixed cell, 7 runs (112 atoms, 36 k-points, spin-polarised): from 1.8 min (2 steps) to 7.6 min (5 steps) on 16 vCPUs, summing to 26 min.", "r²SCAN single point with band energies, 3 runs (112 atoms, 36 k-points, bands at 68 k-points, spin-polarised): 4.0 to 9.2 min each on 16 vCPUs, summing to 22 min.", "Together these used 13 vCPU-hours."]}}